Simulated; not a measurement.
{"formula": "BaFeAl3", "space_group": "Pm-3m", "property": "plasma frequency and Fermi velocity", "method": {"name": "r²SCAN", "program": "The DFT code and BoltzTraP2 26.3.1", "known_error": "In our tests on 28 metals, its plasma frequencies missed the measured ones by 13% in the median and were mostly too high, most of all in the magnets Fe and FeSn, at 1.7 and 2.6 times the measured."}, "notes": ["BoltzTraP2 interpolated the bands from 4285 irreducible k-points. The sums over the Fermi surface are at 300 K, without spin–orbit coupling. The plasma frequency is Drude's, unscreened. All electrons are taken to have one mean free path λ, which isn't calculated. Correlations that make electrons heavier are left out.", "These are the figures of the magnetic order that is given, and can change much with that order.", "The remaining notes are on the crystal's structure and ground state.", "r²SCAN puts the magnetic metals Cr, Fe and Co too low in energy beside many of their compounds, so one that has been made can seem unstable, most of all where that element is among its competing phases.", "r²SCAN can give a metal moments that are too large, or that the real one lacks, and can choose the wrong order."], "values": {"plasma_frequency_eV": 2.0, "rms_fermi_velocity_1e5_m_per_s": 3.33, "resistivity_times_mean_free_path_1e-16_ohm_m2": 44.5}, "structure": {"cell": {"a": 4.727}, "sites": [["Ba", "1a", 0, 0, 0], ["Fe", "1b", 0.5, 0.5, 0.5], ["Al", "3c", 0, 0.5, 0.5]], "relaxed_in": "r²SCAN", "starting_structure": "a calculated one from the Alexandria database"}, "ground_state": {"method": "r²SCAN", "program": "dft", "energy_above_hull_meV_per_atom": 108, "magnetic_order": "antiferromagnetic"}, "notes_on_the_results": {"notes": ["On their own k-mesh, these sums have 0.29 states per eV and atom at the Fermi level."]}, "run_times": {"this_property": ["r²SCAN single point with band energies (10 atoms, 432 k-points, bands at 20 k-points, spin-polarised): 13 s on 4 vCPUs (AMD EPYC).", "r²SCAN single point with band energies, 16 runs (10 atoms, 432 k-points, spin-polarised): from 8 s (bands at 45 k-points) to 44 s (bands at 1,071 k-points) on 16 vCPUs (AMD EPYC), summing to 6.5 min.", "BoltzTraP2, band interpolation and Boltzmann transport, 6 runs (10 atoms, 4 bands): from 3 s (20 irreducible k-points) to 45 s (1,540 irreducible k-points) on 4 vCPUs (AMD EPYC), summing to 70 s.", "BoltzTraP2, band interpolation and Boltzmann transport (10 atoms, 4 bands, 4,285 irreducible k-points): 3.2 min on 32 vCPUs (Intel Xeon).", "Together these used 3.5 vCPU-hours."]}}